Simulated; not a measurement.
{"formula": "CdGeAs2", "space_group": "I-42d", "property": "the gap and the moments in a hybrid functional", "method": {"name": "a hybrid functional, starting from the crystal as relaxed in r²SCAN+rVV10", "program": "dft", "settings": {"hybrid": "B3LYP"}, "run_in": "B3LYP", "as_run": ["The DFT code calculated the crystal as relaxed in r²SCAN+rVV10, with no atom moved, in B3LYP, which has 20% exact exchange at every range, with parameters fitted to molecules."], "in_general": "Bands and any moments are made self-consistent in the hybrid from the ground state's magnetic order, with atoms held and without spin–orbit coupling. The less a crystal screens, the more exact exchange it needs. In our tests against 125 nonmagnetic solids' measured gaps, HSE06 was mostly nearer where PBE0 gave under 5 eV, which averaged 0.5 too wide. PBE0 was nearer above. Beyond 6.5 eV both fell short. The DFT code gives the levels and the moments, and our own scripts find the band edges among them."}, "notes": ["The DFT code calculated the crystal as relaxed in r²SCAN+rVV10, with no atom moved, in B3LYP, which has 20% exact exchange at every range, with parameters fitted to molecules."], "structure": {"cell": {"a": 5.956, "c": 11.243}, "sites": [["Cd", "4a", 0, 0, 0], ["Ge", "4b", 0, 0, 0.5], ["As", "8d", 0.2784, 0.25, 0.125]], "relaxed_in": "r²SCAN+rVV10", "starting_structure": "a calculated one from the Materials Project"}, "values": {"band_gap_by_B3LYP_in_eV": 0.63}, "notes_on_the_results": {"notes": ["Band gap (B3LYP): 0.63 eV, direct, at Γ. r²SCAN+rVV10's own gap is 0.16 eV, and direct."]}, "run_times": {"this_calculation": ["B3LYP single point (8 atoms, 75 k-points): 22 s on 16 vCPUs (AMD EPYC).", "B3LYP single point with band energies (8 atoms, 75 k-points, bands at 3 k-points): 75 s on 16 vCPUs (AMD EPYC).", "Together these used 26 vCPU-minutes."]}}